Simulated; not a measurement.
{"formula": "K6TlF12", "space_group": "R-3", "property": "effective masses", "method": {"name": "r²SCAN without spin–orbit coupling or phonons, as the bare bands' conductivity masses, averaged over each edge's carriers at 300 K", "program": "The DFT code and BoltzTraP2 26.3.1"}, "notes": ["A carrier's mass is the harmonic mean over directions.", "The distance to the next band is the least at one k-point, among the states within 0.1 eV of the edge.", "A density-of-states mass is that of one band with both spins which would hold as many carriers.", "Spin–orbit coupling on its heavy atoms can change the masses markedly.", "The moments are held in their order, which a real crystal may have lost at 300 K. Another order, even of nearly the same energy, can halve or double a heavy mass.", "Coordinates of k are in the reciprocal axes of the conventional cell.", "The remaining notes are on the crystal's structure and ground state.", "Where the moments lie on non-metals, the gap in r²SCAN can be far narrower than a hybrid functional's.", "r²SCAN can choose the wrong magnetic order, or give one to a crystal that really has none."], "caution": "Some of these results are doubtful; see the notes after them.", "structure": {"cell": {"a": 11.17, "c": 10.273}, "sites": [["K", "18f", 0.0582, 0.4808, 0.321], ["Tl", "3a", 0, 0, 0], ["F", "18f", 0.0397, 0.1835, 0.8908], ["F", "18f", 0.0703, 0.4926, 0.0523]], "relaxed_in": "r²SCAN", "starting_structure": "a calculated one from the Alexandria database"}, "values": {"electron_mass_mₑ": 16, "electron_masses_by_direction_mₑ": {"in the ab plane": 17, "along c": 15}, "electron_density_of_states_mass_mₑ": 6.5, "effective_density_of_conduction_states_at_300_K_per_cm3": 4.1e+20, "conduction_bottom_at": "zone-boundary point k = (0, 1, 0.5)", "distance_to_the_next_conduction_band_of_its_spin_eV": 0.0, "distance_to_the_conduction_bottom_of_the_other_spin_eV": 3.31, "hole_mass_mₑ": 16, "hole_masses_by_direction_mₑ": {"in the ab plane": 14, "along c": 24}, "hole_density_of_states_mass_mₑ": 18, "effective_density_of_valence_states_at_300_K_per_cm3": 1.9e+21, "valence_top_at": "zone-boundary point k = (0, 1, 0.5)", "distance_to_the_next_valence_band_of_its_spin_eV": 0.0, "distance_to_the_valence_top_of_the_other_spin_eV": 0.01}, "ground_state": {"method": "r²SCAN", "program": "dft", "energy_above_hull_meV_per_atom": 34, "magnetic_order": "ferromagnetic", "kind_of_order_is_decided_in_this_method": false}, "notes_on_the_results": {"notes": ["Two bands of one spin meet at the valence top, to within 5 meV.", "The gap of these bands, 1.46 eV, is well under HSE06's, 3.15, so their edges may be other states than the real ones, or have other shapes.", "The remaining notes are on the crystal's structure and ground state.", "The magnetic order is undecided, since the lowest states are too close to rank with confidence."], "on_the_method": {"known_error": "We have no test on magnets or on bands as narrow as its electrons' and holes', whose masses depend strongly on the functional, and whose real carriers often hop as small polarons."}}, "run_times": {"this_property": ["r²SCAN single point with band energies, 4 runs (19 atoms, 128 k-points, spin-polarised): from 20 s (bands at 32 k-points) to 1.9 min (bands at 320 k-points) on 16 vCPUs (Intel Xeon), summing to 3.9 min.", "BoltzTraP2, band interpolation and Boltzmann transport (19 atoms, 11 bands, 176 irreducible k-points): 4 s on 4 vCPUs (AMD EPYC).", "Together these used 62 vCPU-minutes."]}}